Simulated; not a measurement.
{"formula": "Zn2P2O7", "space_group": "C2/m", "property": "point defect", "of": {"defect": "interstitial Li"}, "method": {"name": "HSE06 supercell at one k-point, with the atoms held where r²SCAN left them after a search in PBEsol, and corrected for its size", "program": "VASP 6.6.1, with our DFT code for the band gap and the permittivities, and pydefect 0.10.1 for the correction", "known_error": "This sort of defect wasn't checked systematically, but donors' levels deeper than 0.1 eV were 0.3 eV from measured ones on average, and anion vacancies' 0.5 eV."}, "notes": ["Only a few of its possible places were calculated, so a lower one may have been missed. Only the nearest neighbours are listed, so longer bonds may be left out.", "The remaining notes are on the crystal's structure and ground state.", "A real form can lie above another if it is made at high pressure or temperature. DFT can also misrank two forms, as r²SCAN puts rutile above anatase, and hcp Co above bcc.", "The gap in r²SCAN is typically 20 to 30% too narrow, by our tests."], "caution": "Some of these results are doubtful; see the notes after them.", "structure": {"cell": {"a": 6.563, "b": 8.263, "c": 4.513, "beta": 104.86}, "sites": [["Zn", "4g", 0, 0.3094, 0], ["P", "4i", 0.2157, 0, 0.4071], ["O", "2c", 0, 0, 0.5], ["O", "4i", 0.382, 0, 0.7136], ["O", "8j", 0.2224, 0.153, 0.222]], "relaxed_in": "r²SCAN", "starting_structure": "a calculated one from the Materials Project"}, "values": {"host_band_gap_eV": 5.93, "stable_charges": [1, 0], "further_charges_may_be_stable": true, "transition_levels": [{"charges": "+1/0", "above_valence_band_eV": null, "below_conduction_band_eV": null}]}, "ground_state": {"method": "r²SCAN", "program": "our DFT code", "energy_above_hull_meV_per_atom": 10, "magnetic_order": "none"}, "notes_on_the_results": {"notes": ["Charges from +1 to −1 were calculated, in a supercell of 88 atoms whose images lie 9.7 Å apart. There, at one k-point, VASP relaxed five defect structures with PBEsol, and then, with r²SCAN, the best at each charge that the defect held. A relaxation stops, often at its first step in the second functional, once it is predicted to gain under 4 meV more in the first or 8 meV in the second, and that gain is counted. One that runs out of steps may have up to 50 meV left. The size correction (after Kumagai and Oba) uses a static permittivity of 8 to 27 by axis.", "VASP then ran HSE06 on two of the defect's structures and on the perfect cell, with the atoms held. Those are the states that were stable in r²SCAN or might become so, and the hybrid hasn't tested any other charge. The valence-band top is the perfect cell's highest level, moved by r²SCAN's step from its k-point to the true top, and the gap of 5.9 eV is HSE06's by our DFT code.", "As the Fermi level rises through the gap, the defect's charge goes from +1 to 0. (+1/0) isn't settled: at a charge of 0, the study in r²SCAN traps its electron, and the hybrid binds it less than that study does, and by under 0.6 eV if at all, on a structure from that study. It isn't known whether the defect can turn negative.", "Counting from the valence-band top, the study from r²SCAN's energies, in the same gap, has (+1/0) at 5.21 eV. Not all of that study's levels are settled.", "At a charge of +1, it has 6 O at 1.98 to 2.41 Å.", "The study in r²SCAN traps an electron 0.72 eV from the conduction-band bottom, at a charge of 0. Methods can differ by half an eV or more on such a carrier, even on one structure.", "These further numbers aren't settled. A state at a charge of 0 isn't counted, since a carrier is bound less than in the study in r²SCAN. If it is counted, then by HSE06's own states, at +1 and 0, (+1/0) lies 0.10 eV inside the conduction band.", "No starting structure put a second electron into the first one's distortion, so a state with two may lie lower than any here, which would deepen its level or add one.", "HSE06 often makes so wide a gap too narrow, by a few tenths of an eV or, in the widest, by over 2 eV, so levels may lie further from one edge or both than is given, and one just inside the true gap may be missed.", "The remaining notes are on the crystal's structure and ground state.", "The crystal lies 10 meV per atom above another structure of this formula, one from the Materials Project in space group Pbcm."]}, "run_times": {"this_property": ["Our DFT code, r²SCAN single point (11 atoms, 80 k-points): 6 s on 4 vCPUs (Intel Xeon).", "Our DFT code, HSE06 single point with band energies (11 atoms, 48 k-points, bands at 1 k-point): 12 s on 16 vCPUs (Intel Xeon).", "Our DFT code, r²SCAN single point with band energies (11 atoms, 192 k-points, bands at 4 k-points): 8 s on 4 vCPUs (Intel Xeon).", "Our DFT code, r²SCAN DFPT Γ-point phonons, permittivity and Born charges with their ground state (11 atoms, 80 k-points): 1.7 min on 16 vCPUs (Intel Xeon).", "pydefect, finite-size charge corrections, 10 runs: 2 to 5 s each on 4 vCPUs (Intel Xeon), summing to 25 s.", "Its runs, timed or not, include those on the perfect crystal, and the semilocal search for the defect's structures."]}}